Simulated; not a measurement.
{"formula": "ZnPdScO4", "space_group": "C2/c", "property": "relaxed structure and formation energy", "method": {"name": "r²SCAN", "program": "dft", "known_error": "On oxides and halides in our tests, it missed measured formation enthalpies by 0.07 eV per atom and volumes by 1% on average. Its competing phases and elements may have used any of our builds. Put on one zero, their energies agreed within 0.13 meV per atom in nine of ten, but about one magnetic run in fifty ended in another state."}, "notes": ["A learned potential took the relaxation's first steps, and DFT finished it. No distortion of lower symmetry was looked for, except any that an order of spins or orbitals brings, so the crystal may be unstable against one.", "The hull is built from a list of measured and predicted phases of these elements, in the same method. Most of those were relaxed by a learned potential and then loosely by DFT, which in a few left the potential's cell as it was.", "In our tests the cohesive energies of 22 transition metals missed by 0.4 eV per atom on average, and a compound carries its elements' errors in proportion.", "A label such as O1 counts that element's sites, in the structure's order.", "Our list of phases has no other structure of this formula, so none was compared.", "Its gap is called direct or indirect in the zone of the magnetic cell, which is twice as large as the crystal's primitive cell and folds its bands.", "r²SCAN can choose the wrong magnetic order, or give one to a crystal that really has none."], "caution": "Some of these results are doubtful; see the notes after them.", "values": {"formation_energy_eV_per_atom": -1.967, "energy_above_hull_meV_per_atom": 84, "cohesive_energy_eV_per_atom": 4.96, "band_gap_eV": 0.36, "gap_is_direct": false, "least_direct_gap_eV": 0.89, "density_g_per_cm3": 5.69, "volume_Å3_per_atom": 11.7, "magnetic_order": "antiferromagnetic", "kind_of_order_is_decided_in_this_method": true, "net_moment_μB_per_formula_unit": 0.0, "dimensions_of_bonding": 3, "is_polar": false, "nearest_neighbours_Å": {"Zn–O": 1.98, "Pd–O": 2.05, "Sc–O": 2.09}, "neighbours": {"Zn": "4 O at 1.98 Å [ZnO₄ tetrahedron, angles 107 to 116°]", "Pd": "6 O (4 at 2.05 and 2 at 2.30 Å)", "Sc": "6 O (2 at 2.09, 2 at 2.10 and 2 at 2.12 Å) [ScO₆ octahedron, angles 84 to 96°]", "O1": "1 Zn at 1.98 Å, 1 Pd at 2.05 Å and 2 Sc at 2.10 and 2.12 Å", "O2": "1 Zn at 1.98 Å, 2 Pd at 2.05 and 2.30 Å and 1 Sc at 2.09 Å"}, "shortest_distances_of_other_pairs_Å": {"Pd–Sc": 3.01, "Pd–Pd": 3.1, "Sc–Sc": 3.13, "Zn–Pd": 3.46, "Zn–Sc": 3.54, "Zn–Zn": 3.68}, "lowest_mixture_of_other_formulas": [{"formula": "Zn2PdO4", "space_group": "P4_122", "share_of_atoms": 0.5, "formation_energy_eV_per_atom": -1.18, "structure_is_from": "Alexandria"}, {"formula": "Sc2O3", "space_group": "Ia-3", "share_of_atoms": 0.357, "formation_energy_eV_per_atom": -3.857, "structure_is_from": "the Materials Project"}, {"formula": "PdO", "space_group": "P4_2/mmc", "share_of_atoms": 0.143, "formation_energy_eV_per_atom": -0.586, "structure_is_from": "the Materials Project"}], "energy_above_that_mixture_meV_per_atom": 84}, "structure": {"cell": {"a": 8.584, "b": 8.464, "c": 6.197, "beta": 133.33}, "sites": [["Zn", "4e", 0, 0.3649, 0.25], ["Pd", "4a", 0, 0, 0], ["Sc", "4c", 0.25, 0.25, 0], ["O", "8f", 0.0088, 0.2414, 0.5293], ["O", "8f", 0.2434, 0.0029, 0.0103]], "relaxed_in": "r²SCAN", "before_relaxation": {"source": "a calculated one from the Alexandria database", "space_group": "Imma", "cell": {"a": 6.316, "b": 6.321, "c": 8.497}, "sites": [["Zn", "4e", 0, 0.25, 0.6342], ["Pd", "4a", 0, 0, 0], ["Sc", "4c", 0.25, 0.25, 0.25], ["O", "8h", 0, 0.0233, 0.2448], ["O", "8i", 0.2364, 0.25, 0.0006]]}}, "notes_on_the_results": {"notes": ["The crystal's relaxation began in space group Imma with 14 atoms in the primitive cell, and didn't keep that symmetry.", "Through its 4 O, Zn shares corners with 6 Pd and 6 Sc. Through its 6 O, Pd shares edges with 2 Pd and 4 Sc, and corners with 6 Zn. Through its 6 O, Sc shares edges with 4 Pd and 2 Sc, and corners with 6 Zn.", "The formation energy is relative to hcp Zn, fcc Pd (ferromagnetic in r²SCAN, unlike the real metal; the moments lower that metal by about 10 meV per Pd atom), hcp Sc (ferromagnetic in r²SCAN, unlike the real metal; the moments lower that metal by about 40 meV per Sc atom) and O₂ molecules.", "Without a U, the gap in r²SCAN of a compound with moments on an open d shell can be several times too narrow."]}, "run_times": {"relaxation_and_ground_state": ["The learned potential PET-MAD, first guess at the structure, which DFT may not use (14 atoms): 12 s on 4 vCPUs (AMD EPYC).", "r²SCAN single point, 4 runs (14 atoms): from 7 s (5×5×5 k-mesh, light settings) to 15 s (128 k-points, spin-polarised, light settings) on 4 vCPUs (AMD EPYC), summing to 48 s.", "r²SCAN single point, 13 runs (spin-polarised): from 8 s (14 atoms, 5×5×5 k-mesh, light settings) to 45 s (28 atoms, 256 k-points) on 16 vCPUs (AMD EPYC), summing to 4.2 min.", "r²SCAN relaxation, 3 runs (spin-polarised): from 16 s (14 atoms, 6×6×6 k-mesh, 7 steps) to 1.7 min (28 atoms, 256 k-points, 5 steps) on 16 vCPUs (AMD EPYC), summing to 3.5 min.", "r²SCAN single point with band energies, 3 runs (28 atoms, 256 k-points, spin-polarised): from 57 s (bands at 29 k-points) to 2.0 min (bands at 150 k-points) on 16 vCPUs (AMD EPYC), summing to 4.0 min.", "Together these used 3.2 vCPU-hours."]}}